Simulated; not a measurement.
{"formula": "CaCu3Pt4O12", "space_group": "Im-3", "property": "band gap and magnetic moments under pressure", "method": {"name": "r²SCAN, from cells of slightly less and more volume with the shape and atoms relaxed, at 0 K", "program": "dft", "known_error": "In our tests of r²SCAN on nine mostly stiff crystals without moments, the gap's dE/d ln V was on average 1.0 eV from the measured one and its dE/dP 7 meV per GPa, though a soft crystal's error per GPa can be many times that, and those tests say nothing of a magnet's slopes."}, "notes": ["The slopes leave out spin–orbit coupling, which can change them.", "The remaining notes are on the crystal's structure and ground state.", "The measured crystal that matches it was made under high pressure, and may be only metastable at normal pressure.", "r²SCAN binds monovalent Cu in oxides too weakly against divalent Cu and the metal, by about 0.1 eV for each Cu atom in our test against measurement. So it makes Cu₂O unstable against CuO and Cu, though the real one is stable.", "A non-collinear magnetic order, of which none was calculated, may be lower.", "r²SCAN can choose the wrong magnetic order, or give one to a crystal that really has none."], "caution": "Some of these results are doubtful; see the notes after them.", "values": {"gap_slope_with_pressure_meV_per_GPa": null, "gap_slope_with_log_volume_eV": null, "least_direct_gap_slope_with_log_volume_eV": null, "log_moment_slope_with_log_volume": null, "hydrostatic_bulk_modulus_GPa": null}, "structure": {"cell": {"a": 7.503}, "sites": [["Ca", "2a", 0, 0, 0], ["Cu", "6b", 0, 0.5, 0.5], ["Pt", "8c", 0.25, 0.25, 0.25], ["O", "24g", 0, 0.1687, 0.3062]], "relaxed_in": "r²SCAN", "starting_structure": "a measured one from the Crystallography Open Database"}, "ground_state": {"method": "r²SCAN", "program": "dft", "energy_above_hull_meV_per_atom": 38, "band_gap_eV": 0.69, "band_gap_with_spin_orbit_eV": 0.71, "magnetic_order": "antiferromagnetic"}, "notes_on_the_results": {"notes": ["Under pressure the cell shears or folds, by up to 10.9%, so no slope is given.", "Its elastic constants didn't settle whether the structure is mechanically stable, and these results are for it with its symmetry kept.", "The remaining notes are on the crystal's structure and ground state.", "Without a U, the gap in r²SCAN of a compound with moments on an open d shell can be several times too narrow."]}, "run_times": {"this_property": ["r²SCAN relaxation in a fixed cell, 7 runs (40 atoms, 96 k-points, spin-polarised): from 2.6 min (6 steps) to 4.3 min (8 steps) on 16 vCPUs (AMD EPYC), summing to 25 min."]}}